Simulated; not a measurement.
{"formula": "SrInPuBr6", "space_group": "P-31c", "property": "band gap", "method": {"name": "HSE06, without phonons or spin–orbit coupling", "program": "dft", "known_error": "We have no test on such magnets, and in our tests on four magnetic dioxides of actinides HSE06 missed the measured gap by 0.3 eV on average."}, "notes": ["The least direct gap is taken within one spin.", "Spin–orbit coupling, which is left out, splits a partly filled f shell, and may change this gap markedly.", "The remaining notes are on the crystal's structure and ground state.", "A partly filled 5f shell has several states in r²SCAN, and a calculation can end in one that is up to 0.1 eV per atom above the lowest, with another gap and another ranking of the magnetic orders.", "r²SCAN puts the filled 5f levels of plutonium too high and the empty ones too low, so the real gap may be much wider than r²SCAN's, as it was by 1.5 to 2 eV in our tests of three dioxides.", "r²SCAN+rVV10 can choose the wrong magnetic order, or give one to a crystal that really has none."], "caution": "The crystal's structure or ground state is in some doubt; see the notes after the results.", "values": {"band_gap_eV": 2.67, "gap_type": "indirect", "valence_top_at": "Γ", "conduction_bottom_at": "M", "least_direct_gap_eV": 2.73, "least_direct_gap_at": "Γ", "band_gap_with_spin_orbit_eV": null}, "structure": {"cell": {"a": 7.7, "c": 13.22}, "sites": [["Sr", "2c", "1/3", "2/3", 0.25], ["In", "2b", 0, 0, 0], ["Pu", "2d", "2/3", "1/3", 0.25], ["Br", "12i", 0.0157, 0.3696, 0.6265]], "relaxed_in": "r²SCAN+rVV10", "starting_structure": "a calculated one from the Alexandria database"}, "ground_state": {"method": "r²SCAN+rVV10", "program": "dft", "energy_above_hull_meV_per_atom": 57, "band_gap_eV": 1.08, "band_gap_with_spin_orbit_eV": 0.91, "magnetic_order": "ferromagnetic", "kind_of_order_is_decided_in_this_method": false}, "notes_on_the_results": {"notes": ["Both edges belong to the majority spin.", "HSE06 with spin–orbit coupling isn't set up here for magnets. The change that the coupling makes in r²SCAN+rVV10 would leave a gap of 2.50 eV, but what it does to this partly filled shell there needn't hold in HSE06.", "The remaining notes are on the crystal's structure and ground state.", "The ground state's moments on plutonium are the spins alone, without the orbital moments that spin–orbit coupling brings. The real moments on plutonium, and their order, may be quite different, or they may vanish.", "The magnetic order is undecided, since the lowest states are too close to rank with confidence.", "A distortion to a lower symmetry strains the crystal by up to 0.3% and shifts atoms by up to 0.02 Å, which is averaged out in the structure that is given."]}, "run_times": {"this_property": ["HSE06 single point with band energies, 2 runs (18 atoms, 12 k-points, bands at 5 k-points, spin-polarised): 11 min each on 32 vCPUs (Intel Xeon).", "PBEsol+U single point, 2 runs (18 atoms, 4 k-points, spin-polarised): 26 to 75 s each on 4 vCPUs (Intel Xeon).", "PBEsol+U search for the lowest filling of the orbitals (18 atoms, 4 k-points, spin-polarised, light settings): 7.0 min on 4 vCPUs (Intel Xeon).", "Together these used 12 vCPU-hours."]}}